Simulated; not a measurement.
{"formula": "Ag", "space_group": "Fm-3m", "property": "dilute substitutional solute", "of": {"solute": "Mn"}, "method": {"name": "r²SCAN supercell, relaxed in a fixed cell and corrected for its strain", "program": "dft", "known_error": "In pure non-magnetic metals, plain r²SCAN missed 22 measured heats of solution by 0.13 eV on average and up to 0.5, 32 changes of volume by 0.6 Å³ and up to 3.8, with transition metals' the worst, and 18 bindings with a vacancy by 0.07 eV and up to 0.2, and all three heats at saturation were 0.3 to 0.7 eV too high."}, "notes": ["One atom of Mn took the place of one of Ag in a supercell of 48 atoms that repeats every 10.1 Å, and the atoms were relaxed in the fixed cell.", "No site between the atoms was calculated. Each relaxation kept its starting symmetry, so a lower form with less would have been missed. Zero-point motion and the entropy of vibrations are left out."], "values": {"replaces": "Ag", "heat_of_solution_from_its_element_eV": 0.21, "heat_of_solution_at_saturation_eV": 0.26, "change_of_volume_Å3_per_solute_atom": -1.1, "solute_moment_μB": 4.4}, "structure": {"cell": {"a": 4.105}, "sites": [["Ag", "4a", 0, 0, 0]], "relaxed_in": "r²SCAN", "starting_structure": "a measured one from the Crystallography Open Database"}, "ground_state": {"method": "r²SCAN", "program": "dft", "energy_above_hull_meV_per_atom": 0, "magnetic_order": "none"}, "notes_on_the_results": {"notes": ["Its heat of solution is 0.21 eV, counted from antiferromagnetic δ-Mn (space group Im-3m, lower in r²SCAN than its usual form). At saturation the heat is 0.26 eV, with a chemical potential, counted from the element at 0 K, of −0.05 eV for Mn, in equilibrium with solid Mn₂Ag from our own calculations. That heat depends on how stable solid Mn₂Ag really is, for which only a predicted structure was used. The higher that is, the less dissolves.", "Relaxing moves the nearest atoms: 12 Ag by 0.01 Å inwards on average. By the cell's stress and the host's bulk modulus, each atom of Mn would shrink the crystal by 1.1 Å³, or 6% of a mean atom's volume. The Mn has a moment of 4.40 μB. A real solute's may fluctuate or be screened, which this calculation can't show, and its size and heat depend on it. The cell has a net moment of 4.53 μB, along the solute's."]}, "run_times": {"this_property": ["Choice of a supercell: 3 s on 16 vCPUs (AMD EPYC).", "r²SCAN single point, 3 runs (1 atom, 8,640 k-points): 38 to 40 s each on 4 vCPUs (AMD EPYC), summing to 2.0 min.", "r²SCAN single point, 2 runs (48 atoms, spin-polarised): 80 s (3×3×3 k-mesh) and 6.5 min (180 k-points) on 16 vCPUs (AMD EPYC).", "r²SCAN relaxation in a fixed cell, 3 runs (48 atoms, 3×3×3 k-mesh): from 37 s (2 steps) to 1.8 min (spin-polarised, 4 steps) on 16 vCPUs (AMD EPYC), summing to 3.8 min.", "Together these used 3.2 vCPU-hours.", "Its runs, timed or not, include those on the perfect crystal, but not any shared ones behind its elements' energies and its competing phases."]}}